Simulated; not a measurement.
{"title": "Ligand exchange on a hydrogen-ended face, on Si₀.₅Ge₀.₅(100)-(2×1), with one H on each dimer atom: SiCl₄ binds at Si–H and loses Cl as HCl", "sort": "ligand exchange on a hydrogen-ended face", "process": "Steps of this sort occur in a precursor's half-cycle of atomic layer deposition. These molecules and this surface are one of many combinations that were calculated for comparison, and need not be a working process.", "equation": "Si–H* + SiCl₄ → Si–SiCl₃* + HCl", "notation": "A star marks what is bound to the surface.", "surface": "Si₀.₅Ge₀.₅(100)-(2×1), with one H on each dimer atom", "molecules": ["SiCl₄, silicon tetrachloride", "HCl, hydrogen chloride"], "series": [{"series": "on several surfaces: SiCl₄ binds at X–H and loses Cl as HCl", "what_changes": "the surface", "here": "Si₀.₅Ge₀.₅(100)-(2×1), with one H on each dimer atom"}, {"series": "on Si₀.₅Ge₀.₅(100)-(2×1), with one H on each dimer atom: MCl₄ binds at Si–H and loses Cl as HCl", "what_changes": "the central atom M", "here": "Si"}, {"series": "on Si₀.₅Ge₀.₅(100)-(2×1), with one H on each dimer atom: a precursor of Si binds at Si–H and loses Cl as HCl", "what_changes": "the rest of the precursor", "here": "SiCl₄"}], "method": {"slab": "The slab was cut from the bulk crystal, with 7 atomic layers and an H-capped back. The lowest 2 layers and their H are held. The cell has r²SCAN+rVV10's own lattice constants. The alloy is one random arrangement, with each layer half Ge and every dimer Si–Ge, whereas Ge gathers at a real face. For this record DFT relaxed all but the 32 held atoms of the slab's 80 (Ge₂₈Si₂₈H₂₄), in a periodic cell of 11.07 by 11.07 Å at 90° (1.22 nm²) that is 27.5 Å high.", "dft": "Plane-wave PAW DFT in our DFT code, with a cutoff of 510 eV (around which the plane waves fade out), a 2×2 mesh of k-points shifted from Γ by 0.5 and 0.5 of a step, Gaussian smearing of 0.01 eV and a dipole correction. Each gas is one molecule in a box, at the same cutoff. Structures were converged on r²SCAN+rVV10's own forces, to 0.03 eV/Å unless a doubt says otherwise, by our optimiser, in which a learned potential only chooses the next point. Each energy is then a single point with a search for lower electronic states, magnetic ones included. The values in HSE06-D3(BJ), rev-vdW-DF2, RPBE and ωB97M-V are such single points on r²SCAN+rVV10's structures, and not those methods' own minima or saddles. RPBE has no dispersion term, so can put a state that dispersion binds, as it does a large adsorbed molecule, far too high. The values on a finer k-mesh are single points on the same structures. VASP 6.6.1 repeated r²SCAN+rVV10's single points, with its own PAW datasets and a cutoff of 600 eV.", "search": "Paths were searched with the potential PET-MAD (PET-MAD-S 1.6, learned from r²SCAN without spin), with D3(BJ) added. From 6 choices of reacting atoms it relaxed 224 poses with the bonds half made, tried to climb from 32 of them to saddles, and drove the bonds from 20 other starts, and found 9 paths, repeats included. The choices were of these sorts: at a SiH bonded to three Ge, with that group's own hydrogen; at a SiH bonded to two Ge and one Si, with that group's own hydrogen; at a SiH bonded to one Ge and two Si, with that group's own hydrogen. A second learned potential made 178 further searches for saddles and relaxed 200 poses of the adsorbed gas. The path that is given began as the second potential's proposal. 8 of the lowest paths were then tried in DFT. The record gives one that runs downhill from the gas if there is one, and otherwise the lowest, preferring those without side reactions. Each saddle has a negative curvature in DFT, and was followed down on both sides. A lower path, or another reaction altogether, may exist. Any barrier between the gas and the path's start wasn't searched for in DFT.", "clusters": "A value “on a cluster” is the slab's in ωB97M-V, plus the named method's less ωB97M-V's on H10Cl4Ge2Si3, which is cut from each structure around the reacting atoms, with H on its 8 cut bonds. A gas is its own cluster. Those runs are our DFT code's, all-electron and scalar-relativistic, with the functionals in x2c-TZVPPall with added diffuse functions, and with no counterpoise correction. CCSD(T) is on restricted Hartree–Fock orbitals, with a frozen core and frozen natural orbitals, in x2c-TZVPPall, and MP2 adds the step to x2c-QZVPPall with diffuse functions, without extrapolating. Whatever the cluster leaves out, such as most of a molecule's binding by dispersion, stays the hybrid's. As a test of the cut, the change from r²SCAN+rVV10 to ωB97M-V in the barrier differs by 0.10 eV between cluster and slab, or 5% of that value.", "zero_point_terms": "They are harmonic, from the vibrations of 11 atoms at and around the reacting bonds, with all the others held. Each is for r²SCAN+rVV10's own states, and needn't suit a method whose value is between others.", "warnings": "The optimiser's points go through the program's interface for dynamics, which can warn of a trajectory's energy whenever the search jumps to an unrelated structure. A real change of electronic state at a given structure shows against its single point, and is then listed as a doubt."}, "known_errors": ["This sort of step hasn't been checked against measurements. Where 17 of our saddles' energies from the gas were set against experiments, mostly for small molecules on silicon and metals, r²SCAN+rVV10 was off by 0.38 eV on average (70% of their mean size), and too low in 16. On the same structures the error was 0.30 eV (55%) in rev-vdW-DF2, 0.28 eV (51%) in RPBE.", "In 97 random steps of this kind, searched with one potential, a second search with twice the tries found a path more than 0.1 eV lower, or one with no barrier, in 16, where barriers averaged 0.9 eV. Three slower ones hadn't ended, and neither search can find a mechanism that wasn't among its routes.", "On our structures, mostly of non-metals, VASP's single points repeated 133 of r²SCAN+rVV10's barriers to 0.008 eV on average (1% of their mean size), and 159 reaction energies to 0.012 eV (1%). A finer k-mesh moved such values by under 0.01 eV on average (under 1%), and by 0.17 eV at most.", "Energies are electronic ones, extrapolated to no smearing, with no zero-point, thermal or entropy terms and no spin–orbit coupling. They hold for this slab and coverage, and the slab's size wasn't varied for this case."], "reacting_bonds": {"site_and_mechanism": "at a SiH bonded to two Ge and one Si, with that group's own hydrogen", "bonds_to_form": ["H73–Cl82", "Si81–Si49"], "bonds_to_break": ["Si49–H73", "Si81–Cl82"]}, "outcome": "One saddle was found on the path.", "values": [{"quantity": "barrier", "definition": "The energy of the saddle less that of the path's start.", "eV": {"r²SCAN+rVV10": 1.97, "CCSD(T) on a cluster": 2.19, "HSE06-D3(BJ)": 1.93, "rev-vdW-DF2": 1.8, "RPBE": 2.42, "ωB97M-V": 2.14, "r²SCAN+rVV10 on a finer k-mesh": 1.97, "r²SCAN+rVV10 in VASP": 1.98}, "agreement": "The slab's 4 methods with dispersion span 0.34 eV, or 17% of r²SCAN+rVV10's value.", "zero_point_term_to_add_eV": {"r²SCAN+rVV10": -0.07}}, {"quantity": "saddle's energy from the gas", "definition": "The energy of the saddle less that of the reactants apart. It's negative where the saddle lies below the gas's level.", "eV": {"r²SCAN+rVV10": 1.66, "CCSD(T) on a cluster": 1.81, "HSE06-D3(BJ)": 1.47, "rev-vdW-DF2": 1.5, "RPBE": 2.68, "ωB97M-V": 1.75, "r²SCAN+rVV10 on a finer k-mesh": 1.66, "r²SCAN+rVV10 in VASP": 1.65}, "agreement": "The slab's 4 methods with dispersion agree on the sign, and span 0.28 eV, or 17% of r²SCAN+rVV10's value. RPBE, without dispersion, has the same sign as r²SCAN+rVV10.", "zero_point_term_to_add_eV": {"r²SCAN+rVV10": -0.06}}, {"quantity": "reverse barrier", "definition": "The energy of the saddle less that of the path's end.", "eV": {"r²SCAN+rVV10": 1.39, "CCSD(T) on a cluster": 1.62, "HSE06-D3(BJ)": 1.52, "rev-vdW-DF2": 1.32, "RPBE": 1.83, "ωB97M-V": 1.52, "r²SCAN+rVV10 on a finer k-mesh": 1.39, "r²SCAN+rVV10 in VASP": 1.4}, "agreement": "The slab's 4 methods with dispersion span 0.20 eV, or 14% of r²SCAN+rVV10's value.", "zero_point_term_to_add_eV": {"r²SCAN+rVV10": -0.04}}, {"quantity": "largest rise", "definition": "Each method's own largest rise from one state to a later one, between the reactants and the products, among the states that it calculated. In r²SCAN+rVV10 it's from the path's start to the saddle.", "eV": {"r²SCAN+rVV10": 1.97, "CCSD(T) on a cluster": 2.19, "HSE06-D3(BJ)": 1.93, "rev-vdW-DF2": 1.8, "RPBE": 2.68, "ωB97M-V": 2.14, "r²SCAN+rVV10 on a finer k-mesh": 1.97, "r²SCAN+rVV10 in VASP": 1.98}, "agreement": "The slab's 4 methods with dispersion span 0.34 eV, or 17% of r²SCAN+rVV10's value.", "zero_point_term_to_add_eV": {"r²SCAN+rVV10": -0.07}}, {"quantity": "adsorption energy", "definition": "The energy of the path's start less that of the reactants apart. It's negative where the gas binds, before it reacts. Only places near the reacting sites were searched.", "eV": {"r²SCAN+rVV10": -0.3, "CCSD(T) on a cluster": -0.38, "HSE06-D3(BJ)": -0.46, "rev-vdW-DF2": -0.3, "RPBE": 0.26, "ωB97M-V": -0.39, "r²SCAN+rVV10 on a finer k-mesh": -0.3, "r²SCAN+rVV10 in VASP": -0.32}, "agreement": "The slab's 4 methods with dispersion agree on the sign, and span 0.16 eV, or 53% of r²SCAN+rVV10's value. RPBE, without dispersion, has the opposite sign to r²SCAN+rVV10.", "zero_point_term_to_add_eV": {"r²SCAN+rVV10": 0.01}}, {"quantity": "reaction energy", "definition": "The energy of the products apart less that of the reactants apart. It's negative where the step releases energy. The surface after was relaxed from this path's end, and may not be in its lowest form.", "eV": {"r²SCAN+rVV10": 0.45, "CCSD(T) on a cluster": 0.36, "HSE06-D3(BJ)": 0.16, "rev-vdW-DF2": 0.35, "RPBE": 0.8, "ωB97M-V": 0.4, "r²SCAN+rVV10 on a finer k-mesh": 0.45, "r²SCAN+rVV10 in VASP": 0.43}, "agreement": "The slab's 4 methods with dispersion agree on the sign, and span 0.29 eV, or 64% of r²SCAN+rVV10's value. RPBE, without dispersion, has the same sign as r²SCAN+rVV10.", "zero_point_term_to_add_eV": {"r²SCAN+rVV10": -0.05}}, {"quantity": "reaction energy before anything leaves", "definition": "The energy of the path's end less that of the reactants apart.", "eV": {"r²SCAN+rVV10": 0.28, "CCSD(T) on a cluster": 0.18, "HSE06-D3(BJ)": -0.06, "rev-vdW-DF2": 0.18, "RPBE": 0.84, "ωB97M-V": 0.23, "r²SCAN+rVV10 on a finer k-mesh": 0.28, "r²SCAN+rVV10 in VASP": 0.25}, "agreement": "The slab's 4 methods with dispersion disagree on the sign, and span 0.34 eV, or 121% of r²SCAN+rVV10's value. RPBE, without dispersion, has the same sign as r²SCAN+rVV10.", "zero_point_term_to_add_eV": {"r²SCAN+rVV10": -0.02}}, {"quantity": "desorption energy of what leaves", "definition": "The energy of the products apart less that of the path's end. It includes the surface's relaxation afterwards, and no barrier to it was searched for.", "eV": {"r²SCAN+rVV10": 0.18, "CCSD(T) on a cluster": 0.17, "HSE06-D3(BJ)": 0.22, "rev-vdW-DF2": 0.18, "RPBE": -0.04, "ωB97M-V": 0.18, "r²SCAN+rVV10 on a finer k-mesh": 0.18, "r²SCAN+rVV10 in VASP": 0.18}, "agreement": "The slab's 4 methods with dispersion agree on the sign, and span 0.04 eV, or 22% of r²SCAN+rVV10's value. RPBE, without dispersion, has the opposite sign to r²SCAN+rVV10.", "zero_point_term_to_add_eV": {"r²SCAN+rVV10": -0.03}}], "rate_constants": {"about": "log₁₀ of rates in s⁻¹ over one saddle at one site, by harmonic transition-state theory. Each takes its method's energies, and r²SCAN+rVV10's quantum vibrations of the atoms that the zero-point terms cover, with those under 50 cm⁻¹ raised to that. The spread is that of the methods with dispersion. It isn't the whole error, since tunnelling, other paths, anharmonic motion and the other atoms' entropy are left out. None is given where a barrier is too low for the theory, or from a molecule that the method binds by under 3kT. They haven't been checked against measurements, and aren't rates of growth or etching.", "tables": [{"of": "From the gas over the saddle. It's for a free site and an ideal gas at 1 Torr, and holds while adsorbed molecules mostly desorb again. None is given where they would mostly fill the site.", "rates": [{"celsius": 100, "log10_per_second": {"r²SCAN+rVV10": -20.5, "CCSD(T) on a cluster": -22.5, "HSE06-D3(BJ)": -17.9, "rev-vdW-DF2": -18.4, "RPBE": -34.2, "ωB97M-V": -21.7}, "spread_in_decades": 4.6}, {"celsius": 200, "log10_per_second": {"r²SCAN+rVV10": -15.7, "CCSD(T) on a cluster": -17.3, "HSE06-D3(BJ)": -13.6, "rev-vdW-DF2": -14.0, "RPBE": -26.5, "ωB97M-V": -16.6}, "spread_in_decades": 3.7}, {"celsius": 300, "log10_per_second": {"r²SCAN+rVV10": -12.5, "CCSD(T) on a cluster": -13.8, "HSE06-D3(BJ)": -10.8, "rev-vdW-DF2": -11.1, "RPBE": -21.5, "ωB97M-V": -13.3}, "spread_in_decades": 3.0}, {"celsius": 400, "log10_per_second": {"r²SCAN+rVV10": -10.3, "CCSD(T) on a cluster": -11.4, "HSE06-D3(BJ)": -8.8, "rev-vdW-DF2": -9.1, "RPBE": -17.9, "ωB97M-V": -10.9}, "spread_in_decades": 2.6}]}, {"of": "From the path's start over the saddle. The molecule can desorb instead, so this doesn't rank gases by how readily they react.", "rates": [{"celsius": 100, "log10_per_second": {"r²SCAN+rVV10": -13.0, "CCSD(T) on a cluster": -16.0, "HSE06-D3(BJ)": -12.4, "rev-vdW-DF2": -10.7, "RPBE": null, "ωB97M-V": -15.3}, "spread_in_decades": 5.3}, {"celsius": 200, "log10_per_second": {"r²SCAN+rVV10": -7.5, "CCSD(T) on a cluster": -9.9, "HSE06-D3(BJ)": -7.1, "rev-vdW-DF2": -5.7, "RPBE": null, "ωB97M-V": -9.4}, "spread_in_decades": 4.2}, {"celsius": 300, "log10_per_second": {"r²SCAN+rVV10": -3.9, "CCSD(T) on a cluster": -5.9, "HSE06-D3(BJ)": -3.6, "rev-vdW-DF2": -2.4, "RPBE": null, "ωB97M-V": -5.5}, "spread_in_decades": 3.5}, {"celsius": 400, "log10_per_second": {"r²SCAN+rVV10": -1.4, "CCSD(T) on a cluster": -3.1, "HSE06-D3(BJ)": -1.1, "rev-vdW-DF2": -0.2, "RPBE": null, "ωB97M-V": -2.7}, "spread_in_decades": 2.9}]}, {"of": "Backwards from the path's end over the saddle. The molecule can desorb instead, so this doesn't rank gases by how readily they react.", "rates": [{"celsius": 100, "log10_per_second": {"r²SCAN+rVV10": -6.5, "CCSD(T) on a cluster": -9.7, "HSE06-D3(BJ)": -8.4, "rev-vdW-DF2": -5.7, "RPBE": null, "ωB97M-V": -8.3}, "spread_in_decades": 4.0}, {"celsius": 200, "log10_per_second": {"r²SCAN+rVV10": -2.7, "CCSD(T) on a cluster": -5.2, "HSE06-D3(BJ)": -4.2, "rev-vdW-DF2": -2.0, "RPBE": null, "ωB97M-V": -4.2}, "spread_in_decades": 3.2}, {"celsius": 300, "log10_per_second": {"r²SCAN+rVV10": null, "CCSD(T) on a cluster": null, "HSE06-D3(BJ)": -1.5, "rev-vdW-DF2": null, "RPBE": null, "ωB97M-V": null}}, {"celsius": 400, "log10_per_second": {"r²SCAN+rVV10": null, "CCSD(T) on a cluster": null, "HSE06-D3(BJ)": 0.4, "rev-vdW-DF2": null, "RPBE": null, "ωB97M-V": null}}]}]}, "notes": ["A separate search over sites and conformers found no product of this equation alone that lies more than 0.05 eV below this path's."], "states": {"about": "All of these are r²SCAN+rVV10's, unless a key names another method. An atom's number is its place in the cell, and a bonded neighbour is any atom within about 1.3 times the sum of the covalent radii, which at a saddle can be a mere contact. Energies count from the surface before the step, with any arriving gas far away. An imaginary wavenumber is from DFT's curvature along a direction that the optimiser's model gave, so its size is a lower limit. Stiff vibrations are the harmonic ones above 1300 cm⁻¹, of the atoms around the reacting bonds alone. Bader's charges are left out where their basins were doubtful, and on a slab with covalent bonds between like atoms, where their signs can mislead. Löwdin's are on another scale, and are too positive by the electrons that their orbitals miss, as their mean shows. A slab's gap and edges are those of the whole thin slab at its k-points, surface states and underside included, so they aren't the material's own. Those points omit Γ, so they can overstate even the slab's gap, and serve only to compare states. Where a molecule has no bound empty level, its LUMO is a state of its box. The dipole is the whole cell's, and is positive where its positive end is on top.", "in_order": [{"state": "the surface before the step", "is": "a minimum", "lengths_Å": {"Si49–H73": 1.49}, "stiff_vibrations_per_cm": [2054, 2159], "bonded_neighbours_Å": {"Si49": "H73 1.49, Si42 2.36, Ge41 2.40, Ge52 2.45", "H73": "Si49 1.49"}, "loewdin_charges_e": {"Si49": 0.2, "H73": -0.04, "mean of all atoms": 0.03}, "gap_eV": {"r²SCAN+rVV10": 1.68, "HSE06-D3(BJ)": 2.07}, "band_edges_from_the_vacuum_eV": {"r²SCAN+rVV10": {"highest_filled": -5.06, "lowest_empty": -3.38}, "HSE06-D3(BJ)": {"highest_filled": -5.27, "lowest_empty": -3.2}}, "dipole_e_Å": 0.01}, {"state": "the arriving gas", "is": "a molecule of SiCl₄", "lengths_Å": {"Si81–Cl82": 2.02}, "bonded_neighbours_Å": {"Si81": "Cl85 2.02, Cl84 2.02, Cl83 2.02, Cl82 2.02", "Cl82": "Si81 2.02"}, "loewdin_charges_e": {"Si81": 1.19, "Cl82": -0.2, "mean of all atoms": 0.08}, "homo_lumo_gap_eV": {"r²SCAN+rVV10": 7.08, "HSE06-D3(BJ)": 7.89}}, {"state": "the path's start", "is": "a minimum", "energy_eV": -0.3, "lengths_Å": {"H73–Cl82": 3.01, "Si81–Si49": 4.47, "Si49–H73": 1.49, "Si81–Cl82": 2.02}, "stiff_vibrations_per_cm": [2053, 2202], "bonded_neighbours_Å": {"Si49": "H73 1.49, Si42 2.36, Ge41 2.40, Ge52 2.44", "H73": "Si49 1.49", "Si81": "Cl85 2.02, Cl84 2.02, Cl82 2.02, Cl83 2.03", "Cl82": "Si81 2.02"}, "loewdin_charges_e": {"Si49": 0.2, "H73": -0.07, "Si81": 1.17, "Cl82": -0.19, "mean of all atoms": 0.04}, "gap_eV": {"r²SCAN+rVV10": 1.67, "HSE06-D3(BJ)": 2.07}, "dipole_e_Å": 0.04}, {"state": "the saddle", "is": "a saddle", "energy_eV": 1.66, "lengths_Å": {"H73–Cl82": 1.96, "Si81–Si49": 2.75, "Si49–H73": 1.77, "Si81–Cl82": 3.04}, "angles_deg": {"Si49–H73–Cl82": 133, "Si81–Cl82–H73": 29, "H73–Si49–Si81": 34, "Cl82–Si81–Si49": 72}, "imaginary_wavenumber_per_cm": 476, "stiff_vibrations_per_cm": [1520, 2080], "bonded_neighbours_Å": {"Si49": "H73 1.77, Si42 2.35, Si81 2.75, Ge41 2.39, Ge52 2.45", "H73": "Si81 1.63, Si49 1.77", "Si81": "H73 1.63, Cl85 2.02, Cl83 2.02, Cl84 2.05, Si49 2.75", "Cl82": "none"}, "loewdin_charges_e": {"Si49": 0.22, "H73": 0.03, "Si81": 1.06, "Cl82": -0.52, "mean of all atoms": 0.04}, "gap_eV": {"r²SCAN+rVV10": 1.43, "HSE06-D3(BJ)": 1.84}, "dipole_e_Å": -0.12}, {"state": "the path's end", "is": "a minimum", "energy_eV": 0.28, "lengths_Å": {"H73–Cl82": 1.29, "Si81–Si49": 2.32, "Si49–H73": 4.9, "Si81–Cl82": 4.54}, "stiff_vibrations_per_cm": [2065, 2856], "bonded_neighbours_Å": {"Si49": "Si81 2.32, Si42 2.37, Ge41 2.40, Ge52 2.45", "H73": "Cl82 1.29", "Si81": "Cl83 2.05, Cl84 2.05, Cl85 2.07, Si49 2.32", "Cl82": "H73 1.29"}, "loewdin_charges_e": {"Si49": 0.02, "H73": 0.26, "Si81": 0.91, "Cl82": -0.2, "mean of all atoms": 0.03}, "gap_eV": {"r²SCAN+rVV10": 1.68, "HSE06-D3(BJ)": 2.08}, "dipole_e_Å": -0.27}, {"state": "the surface after the step", "is": "a minimum", "lengths_Å": {"Si81–Si49": 2.32}, "stiff_vibrations_per_cm": [2065], "bonded_neighbours_Å": {"Si49": "Si81 2.32, Si42 2.37, Ge41 2.40, Ge52 2.45", "Si81": "Cl83 2.05, Cl85 2.05, Cl84 2.05, Si49 2.32"}, "loewdin_charges_e": {"Si49": 0.02, "Si81": 0.92, "mean of all atoms": 0.03}, "gap_eV": {"r²SCAN+rVV10": 1.69, "HSE06-D3(BJ)": 2.08}, "band_edges_from_the_vacuum_eV": {"r²SCAN+rVV10": {"highest_filled": -5.4, "lowest_empty": -3.72}, "HSE06-D3(BJ)": {"highest_filled": -5.63, "lowest_empty": -3.56}}, "dipole_e_Å": -0.22}, {"state": "the leaving gas", "is": "a molecule of HCl", "lengths_Å": {"H73–Cl82": 1.28}, "stiff_vibrations_per_cm": [2974], "bonded_neighbours_Å": {"H73": "Cl82 1.28", "Cl82": "H73 1.28"}, "loewdin_charges_e": {"H73": 0.28, "Cl82": -0.19, "mean of all atoms": 0.05}, "homo_lumo_gap_eV": {"r²SCAN+rVV10": 7.77, "HSE06-D3(BJ)": 8.29}}]}, "structures": {"about": "Positions in Å of the reacting groups and the atoms that hold them, with the vacuum along +z. The slab is periodic in its plane, so two bonded atoms may be printed a cell apart. The minima and saddles are r²SCAN+rVV10's.", "the path's start": "Ge41 4.22 4.07 13.96; Si42 6.99 6.84 13.84; Si49 6.08 5.06 15.10; Ge52 7.79 3.31 15.15; H73 5.78 5.46 16.50; Si81 4.00 6.22 18.88; Cl82 5.11 7.80 18.27; Cl83 2.78 5.60 17.38; Cl84 5.22 4.70 19.43; Cl85 2.86 6.77 20.46", "the saddle": "Ge41 4.17 4.05 13.95; Si42 7.01 6.88 13.86; Si49 6.13 4.99 14.95; Ge52 7.86 3.27 15.14; H73 5.77 6.11 16.26; Si81 5.21 5.26 17.53; Cl82 5.40 8.04 16.33; Cl83 3.22 5.62 17.51; Cl84 5.44 3.24 17.80; Cl85 6.22 6.13 19.04", "the path's end": "Ge41 4.21 4.06 13.94; Si42 7.00 6.85 13.87; Si49 6.10 5.03 15.07; Ge52 7.82 3.28 15.12; H73 6.73 8.25 18.71; Si81 5.70 5.24 17.35; Cl82 6.49 9.51 18.69; Cl83 4.16 6.49 17.83; Cl84 5.28 3.39 18.13; Cl85 7.38 5.92 18.35"}, "run_times": ["search for the step's paths with the learned potential PET-MAD and D3(BJ) (85 atoms): 5,522 s on 16 vCPUs (AMD EPYC).", "first guesses at the step's saddles with the learned potential PET-MAD and D3(BJ) (85 atoms): 330 s on 16 vCPUs (AMD EPYC).", "searches for saddles and their ends with a learned potential, and not DFT, 3 runs (85 atoms): 36 to 179 s each on one shared H100.", "relaxations with a learned potential, and not DFT, 2 runs (83 to 85 atoms): 14 to 17 s each on one shared H100.", "checks of the proposed structures with the learned potential PET-MAD and D3(BJ), 2 runs (85 atoms): 33 to 81 s each on 8 vCPUs (AMD EPYC, Intel Xeon).", "r²SCAN+rVV10 relaxation in our DFT code, with the learned potential PET-MAD choosing the steps, 9 runs (80 to 85 atoms): 46 to 262 s each on 16 vCPUs (AMD EPYC, Intel Xeon).", "r²SCAN+rVV10 single point in our DFT code, with a search for lower electronic states, 13 runs (80 to 85 atoms): 78 to 445 s each on 16 vCPUs (AMD EPYC, Intel Xeon).", "r²SCAN+rVV10 relaxation of a molecule in our DFT code, with the learned potential PET-MAD choosing the steps, 2 runs (2 to 5 atoms): 17 to 35 s each on 8 vCPUs (AMD EPYC, Intel Xeon).", "r²SCAN+rVV10 single point of a molecule in our DFT code, with a search for lower electronic states, 4 runs (2 to 5 atoms): 16 to 33 s each on 8 vCPUs (AMD EPYC, AMD EPYC 9755, Intel Xeon).", "r²SCAN+rVV10 search for saddles and their ends in our DFT code, with the learned potential PET-MAD choosing the steps (85 atoms): 5,654 s on 16 vCPUs (Intel Xeon).", "search for the lowest product with the learned potential PET-MAD and D3(BJ) (85 atoms): 201 s on 16 vCPUs (Intel Xeon).", "rev-vdW-DF2 single point of a molecule in our DFT code, with a search for lower electronic states, 2 runs (2 to 5 atoms): 11 to 14 s each on 8 vCPUs (AMD EPYC, AMD EPYC 9755).", "RPBE single point of a molecule in our DFT code, with a search for lower electronic states, 2 runs (2 to 5 atoms): 7 to 8 s each on 8 vCPUs (AMD EPYC, Intel Xeon).", "HSE06-D3(BJ) single point of a molecule in our DFT code, with a search for lower electronic states, 2 runs (2 to 5 atoms): 14 to 18 s each on 8 vCPUs (AMD EPYC, Intel Xeon).", "ωB97M-V single point of a molecule in our DFT code, with a search for lower electronic states, 2 runs (2 to 5 atoms): 49 to 68 s each on 8 vCPUs (AMD EPYC, Intel Xeon).", "rev-vdW-DF2 single point in our DFT code, with a search for lower electronic states (80 atoms): 52 s on 16 vCPUs (AMD EPYC).", "RPBE single point in our DFT code, with a search for lower electronic states (80 atoms): 60 s on 16 vCPUs (AMD EPYC).", "HSE06-D3(BJ) single point in our DFT code, with a search for lower electronic states (80 atoms): 22 s on one H200.", "ωB97M-V single point in our DFT code, with a search for lower electronic states (80 atoms): 41 s on one H200.", "rev-vdW-DF2 single points on 4 structures in our DFT code, with a search for lower electronic states (85 atoms): 245 s on 16 vCPUs (AMD EPYC).", "RPBE single points on 4 structures in our DFT code, with a search for lower electronic states (85 atoms): 290 s on 16 vCPUs (Intel Xeon).", "HSE06-D3(BJ) single points on 4 structures in our DFT code, with a search for lower electronic states (85 atoms): 75 s on one H100.", "ωB97M-V single points on 4 structures in our DFT code, with a search for lower electronic states (85 atoms): 200 s on one H100.", "r²SCAN+rVV10 single points on 4 structures in our DFT code, with a search for lower electronic states (85 atoms): 820 s on 16 vCPUs (AMD EPYC).", "r²SCAN+rVV10 force constants by finite differences in our DFT code, 5 runs (80 to 85 atoms): 357 to 2,353 s each on 16 vCPUs (AMD EPYC, Intel Xeon, Intel Xeon 6975P-C, Intel Xeon Platinum 8488C).", "r²SCAN+rVV10 force constants by finite differences in our DFT code, 2 runs (2 to 5 atoms): 26 to 68 s each on 8 vCPUs (AMD EPYC, AMD EPYC 9755).", "single points of a molecule or a capped cluster in HSE06-D3(BJ), ωB97M-V, r²SCAN+rVV10, in a triple-zeta basis, in our DFT code, 7 runs (2 to 19 atoms): 3 to 36 s each on 8 vCPUs (AMD EPYC, Intel Xeon).", "CCSD(T) of a molecule or a capped cluster in a triple-zeta basis, with MP2 in a quadruple-zeta one, in our DFT code (14 atoms): 38 s on 16 vCPUs (AMD EPYC 9755).", "CCSD(T) of a molecule or a capped cluster in a triple-zeta basis, with MP2 in a quadruple-zeta one, in our DFT code, 2 runs (2 to 5 atoms): 4 to 16 s each on 8 vCPUs (AMD EPYC, Intel Xeon).", "CCSD(T) of a molecule or a capped cluster in a triple-zeta basis, with MP2 in a quadruple-zeta one, in our DFT code, 4 runs (17 to 19 atoms): 77 to 171 s each on 32 vCPUs (AMD EPYC, Intel Xeon)."]}